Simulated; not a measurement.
{"material": "amorphous Ga₉Se₈₂S₉", "family": "infrared chalcogenide glasses", "design": {"base": "Se", "second": "Ga", "second_percent": 9, "third": "S", "third_percent": 9, "fourth": null, "fourth_percent": 0}, "nominal_atomic_percent": {"Ga": 9.0, "S": 9.0, "Se": 82.0}, "method": "One cell of this glass. A learned potential (a NEP) made a melt of about 100 atoms at 1400 K. The DFT code then cooled it on r²SCAN+rVV10's own forces, from 1200 to 300 K at 14 K/ps under 0.3 GPa, at Γ, with large-core PAW datasets, a cutoff of 300 eV, a smearing of 0.15 eV, steps of 7 fs and a loose convergence of the electrons. It then relaxed the atoms and the volume at 0 K, with its usual datasets. One cell's values scatter about the glass's. The load was chosen to bring six trial glasses near their measured densities when a learned potential cooled them. So fast a quench leaves more disorder than a real glass has, and the composition may really crystallise or unmix. The DFT code calculated the cells in r²SCAN+rVV10 at Γ, without spin. A cell counts as relaxed if no force is over 0.15 eV/Å. A learned potential proposes how the ions follow a strain or a field, and directions in which it slides are pinned. That can leave one cell's modulus a fifth too high. The moduli are Voigt's averages, an upper bound. Neighbours are counted within 0.4 Å of the sum of their covalent radii but not across four-membered rings, and their means are over the atoms. The mean bond length averages each kind of bond's median. The formation energy is from the elements' crystals, in the same build and at the same cutoff but on their own k-meshes, with no correction. The electrons' responses are plain r²SCAN's. ε∞ and the Born charges are by perturbation theory, on a shifted 2×2×2 mesh. The spectrum is the DFT code's, of independent electrons on a 2×2×2 mesh, with the empty bands raised by HSE06's shift. Tauc's line is fitted where α is 100,000 to 400,000 per cm. The index is at 1550 nm, from that spectrum alone. The index leaves out the defects' absorption, below the Tauc gap or under 0.25 eV in r²SCAN. From that cut up to the foot of the range of Tauc's fit, or to 0.2 eV above the cut if that is higher, ε₂ is capped by a curve of Tauc's form, (1 − cut/E)², which is scaled to meet the spectrum there, so that ε₂ falls to zero with no step. That shape is a choice. The cut, and the share of ε₂ that the cap keeps, are the whole glass's. A nearly gapless cell's index can be a fifth from the others'. The gap between a cell's HSE06 levels is left out where its gap at Γ in r²SCAN+rVV10 is under 0.25 eV, as such a cell may have a lower state with spin.", "check_against_measurements": "None of these values has been checked against measurements.", "atoms_in_the_cell": {"Ga": 10, "S": 9, "Se": 83}, "density_g_per_cm3": 4.054, "youngs_modulus_gpa": null, "mean_coordination": 2.275, "mean_bond_length_angstrom": 2.35, "formation_energy_ev_per_atom": -0.064, "refractive_index": 2.501, "tauc_gap_ev": 1.524, "bulk_modulus_gpa": null, "shear_modulus_gpa": null, "hse06_gap_between_levels_at_gamma_ev": null, "failures": ["It gave no response to a field. Its gap in r²SCAN is under 0.25 eV, at Γ or on a 2×2×2 mesh, which is too narrow for a response to a field."], "structure_relaxed_by_dft": {"cubic_cell_side_angstrom": 14.564, "positions_angstrom": {"Ga": [[6.71, 3.374, 11.72], [11.856, 7.24, 8.344], [12.73, 5.4, 2.795], [11.234, 7.285, 5.372], [3.506, 11.526, 6.461], [2.527, 14.302, 4.199], [2.384, 12.997, 9.678], [0.939, 10.986, 4.399], [13.463, 4.565, 6.561], [2.636, 9.564, 13.831]], "S": [[6.885, 5.349, 4.241], [12.599, 10.521, 6.235], [13.244, 6.827, 6.513], [3.698, 11.561, 13.379], [10.519, 13.437, 1.691], [2.983, 11.969, 4.227], [1.426, 5.477, 3.395], [4.674, 0.279, 3.822], [5.669, 5.22, 12.451]], "Se": [[8.868, 0.332, 1.714], [1.538, 0.151, 6.347], [7.625, 13.269, 4.928], [13.108, 4.075, 0.839], [4.64, 7.406, 9.604], [9.881, 7.877, 7.204], [11.054, 5.527, 12.813], [8.315, 0.736, 3.989], [5.411, 13.957, 0.361], [2.394, 9.214, 1.656], [2.095, 4.857, 1.378], [1.331, 8.868, 5.409], [7.228, 3.021, 0.685], [0.295, 10.367, 2.041], [11.039, 0.739, 12.713], [10.765, 13.759, 10.997], [11.61, 3.543, 7.716], [4.629, 2.453, 4.113], [8.812, 5.553, 9.654], [0.02, 12.905, 9.635], [9.007, 14.538, 9.589], [11.452, 2.403, 4.585], [8.456, 8.772, 1.518], [3.416, 13.789, 7.52], [3.49, 10.858, 10.127], [6.745, 8.361, 9.727], [12.622, 8.395, 10.256], [10.552, 9.807, 1.237], [9.533, 5.75, 14.552], [0.737, 3.93, 7.983], [5.1, 2.673, 9.868], [6.742, 7.38, 5.274], [12.337, 9.37, 4.38], [9.994, 0.007, 7.451], [6.994, 9.782, 12.838], [14.47, 7.032, 3.017], [12.491, 2.424, 11.95], [5.303, 0.199, 10.646], [1.96, 9.96, 7.406], [6.977, 1.632, 13.336], [12.356, 0.223, 4.484], [8.768, 11.322, 12.188], [4.858, 7.543, 1.014], [13.542, 9.338, 13.53], [6.256, 12.503, 8.22], [3.893, 12.331, 0.874], [9.492, 3.553, 0.887], [0.885, 9.29, 12.198], [3.169, 14.467, 11.429], [14.491, 0.681, 9.41], [4.01, 1.452, 0.172], [8.063, 7.123, 11.273], [8.584, 4.359, 5.182], [3.342, 6.33, 6.361], [10.594, 6.222, 3.384], [11.714, 10.534, 9.932], [5.777, 10.751, 6.753], [13.127, 5.872, 13.891], [1.876, 0.693, 0.514], [0.375, 12.224, 0.525], [4.386, 5.252, 1.439], [4.885, 5.736, 7.917], [9.374, 10.629, 10.013], [3.098, 3.439, 10.763], [8.903, 3.541, 10.856], [13.035, 11.605, 13.852], [4.573, 2.548, 6.449], [14.506, 5.213, 9.737], [4.558, 7.908, 4.866], [6.676, 1.596, 6.945], [12.458, 14.413, 2.17], [13.904, 12.246, 5.677], [13.549, 3.567, 4.359], [7.025, 10.354, 0.55], [4.354, 7.935, 13.323], [7.942, 3.526, 7.294], [9.526, 12.628, 6.222], [0.025, 1.47, 11.629], [1.057, 0.94, 2.733], [3.777, 4.21, 12.912], [10.899, 10.975, 3.202], [11.944, 5.004, 9.506], [5.654, 11.671, 10.388]]}}, "notes_on_the_results": {"why_null": "Values of hse06_gap_between_levels_at_gamma_ev that aren't known to be sound are left out. Values of youngs_modulus_gpa, bulk_modulus_gpa and shear_modulus_gpa that aren't known to be sound are left out."}, "run_times": ["melt and quench on a learned NEP in LAMMPS, and an anneal on PET-MAD-S 1.6, of which only 4 hot melts are used here, 6 runs (97 to 103 atoms): 897 to 1,185 s each on 4 vCPUs (AMD EPYC).", "r²SCAN+rVV10 dynamics in the DFT code, for one of a quench's four stages, 16 runs (97 to 103 atoms): 247 to 426 s each on one H100.", "r²SCAN+rVV10 relaxation, 4 runs (97 to 103 atoms): 176 to 800 s each on 8 vCPUs (Intel Xeon).", "r²SCAN optical spectrum and HSE06 levels in the DFT code, 4 runs (97 to 103 atoms): 178 to 274 s each on 16 vCPUs (Intel Xeon).", "r²SCAN+rVV10 elastic constants in the DFT code, with the ions' moves proposed by the learned potential PET-MAD-S 1.6, 4 runs (97 to 103 atoms): 193 to 583 s each on 16 vCPUs (AMD EPYC, Intel Xeon).", "r²SCAN response to a field in the DFT code, 2 runs (97 to 103 atoms): 22 to 23 s each on one H100.", "r²SCAN+rVV10 force constants in the DFT code, along moves proposed by the learned potential PET-MAD-S 1.6, 2 runs (97 to 103 atoms): 139 to 157 s each on 16 vCPUs (AMD EPYC)."]}